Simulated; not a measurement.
{"formula": "Cd4SiS6", "space_group": "Cc", "property": "electric field gradients and quadrupole couplings", "method": {"name": "r²SCAN", "program": "dft", "known_error": "In our tests on 74 crystals, 83 quadrupole couplings of various elements lay typically 10% from the measured ones, and within 25% four times in five, though small ones can be far off."}, "notes": ["The gradients are for atoms at rest. Vzz is the tensor's principal value of largest size. A coupling is the size of eQVzz/h, for the isotope's tabulated quadrupole moment Q (Stone, IAEA, INDC(NDS)-0833, 2021). A site's number counts its element's sites in the structure's order.", "The remaining notes are on the crystal's structure and ground state.", "The gap in r²SCAN is typically 20 to 30% too narrow, by our tests."], "caution": "Some of these results are doubtful; see the notes after them.", "structure": {"cell": {"a": 12.432, "b": 7.097, "c": 12.457, "beta": 110.54}, "sites": [["Cd", "4a", 0, 0.0774, 0], ["Cd", "4a", 0.1319, 0.3023, 0.3446], ["Cd", "4a", 0.3167, 0.3879, 0.6926], ["Cd", "4a", 0.3441, 0.1056, 0.0043], ["Si", "4a", 0.0674, 0.23, 0.7549], ["S", "4a", 0.1116, 0.4719, 0.6768], ["S", "4a", 0.1373, 0.0131, 0.2068], ["S", "4a", 0.1405, 0.2703, 0.9354], ["S", "4a", 0.3222, 0.2485, 0.507], ["S", "4a", 0.3863, 0.2617, 0.2031], ["S", "4a", 0.4485, 0.2707, 0.8862]], "relaxed_in": "r²SCAN", "starting_structure": "a measured one from the Crystallography Open Database"}, "values": {"sites": {"Cd1": {"Vzz_1e21_V_per_m2": 3.77, "asymmetry": 0.08}, "Cd2": {"Vzz_1e21_V_per_m2": 7.63, "asymmetry": 0.33}, "Cd3": {"Vzz_1e21_V_per_m2": 6.26, "asymmetry": 0.7}, "Cd4": {"Vzz_1e21_V_per_m2": 6.52, "asymmetry": 0.71}, "Si": {"Vzz_1e21_V_per_m2": 0.75, "asymmetry": 1.0}, "S1": {"Vzz_1e21_V_per_m2": 6.59, "asymmetry": 0.78, "Vzz_axis": "towards a neighbouring Si", "isotope": "33S", "quadrupole_coupling_size_MHz": 11.1, "highest_NQR_line_MHz": 6.06}, "S2": {"Vzz_1e21_V_per_m2": 8.04, "asymmetry": 0.87, "Vzz_axis": "towards a neighbouring Si", "isotope": "33S", "quadrupole_coupling_size_MHz": 13.5, "highest_NQR_line_MHz": 7.54}, "S3": {"Vzz_1e21_V_per_m2": 7.12, "asymmetry": 0.76, "Vzz_axis": "towards a neighbouring Si", "isotope": "33S", "quadrupole_coupling_size_MHz": 11.9, "highest_NQR_line_MHz": 6.52}, "S4": {"Vzz_1e21_V_per_m2": 2.17, "asymmetry": 0.67, "Vzz_axis": "at 51° to its shortest bond (to Cd)", "isotope": "33S", "quadrupole_coupling_size_MHz": 3.64, "highest_NQR_line_MHz": 1.95}, "S5": {"Vzz_1e21_V_per_m2": 8.03, "asymmetry": 0.91, "Vzz_axis": "towards a neighbouring Si", "isotope": "33S", "quadrupole_coupling_size_MHz": 13.5, "highest_NQR_line_MHz": 7.6}, "S6": {"Vzz_1e21_V_per_m2": 2.79, "asymmetry": 0.67, "Vzz_axis": "at 70° to its shortest bond (to Cd)", "isotope": "33S", "quadrupole_coupling_size_MHz": 4.67, "highest_NQR_line_MHz": 2.5}}}, "ground_state": {"method": "r²SCAN", "program": "dft", "energy_above_hull_meV_per_atom": 0, "magnetic_order": "none"}, "notes_on_the_results": {"notes": ["By Löwdin's projections, S2's p orbital along the axis of Vzz holds 1.42 electrons, and the two across it 1.76 each on average; S3's p orbital along the axis of Vzz holds 1.43 electrons, and the two across it 1.76 each on average; S5's p orbital along the axis of Vzz holds 1.42 electrons, and the two across it 1.76 each on average. These counts move charge from anions to cations, so they compare only between sites with like neighbours, and to about 0.03 electron. In our tests such counts followed large changes of a gradient, but not always those of about 10%.", "Where the asymmetry is near 1, Vzz's sign and axis say little."]}, "run_times": {"this_property": ["r²SCAN single point with electric field gradients (22 atoms, 81 k-points): 39 s on 16 vCPUs (Intel Xeon).", "r²SCAN single point (22 atoms, 81 k-points): 26 s on 16 vCPUs (AMD EPYC).", "Together these used 17 vCPU-minutes."]}}